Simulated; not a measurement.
{"formula": "Rb3Ce2PaS6", "space_group": "C2/m", "property": "electric field gradients and quadrupole couplings", "method": {"name": "r²SCAN+rVV10", "program": "dft", "known_error": "In our tests on 74 crystals, none a known magnet or with a U, 83 quadrupole couplings lay typically 10% from the measured ones, but small ones can be far off, and in four salts with nearly degenerate d orbitals Fe's Mössbauer splittings were mostly 1.6 to 3 times too large."}, "notes": ["The gradients are for atoms at rest. Vzz is the tensor's principal value of largest size. A coupling is the size of eQVzz/h, for the isotope's tabulated quadrupole moment Q (Stone, IAEA, INDC(NDS)-0833, 2021). A site's number counts its element's sites in the structure's order.", "Spin–orbit coupling is left out, which can move the gradients at and beside Ce and Pa. In our tests it moved some heavy elements' by next to nothing, and Bi's in Bi₂Se₃ by over half.", "The gradients are those of the magnetic state, whose order, uneven filling of the orbitals or slight distortion can give a site a gradient or an asymmetry that the structure's symmetry forbids. Where it makes a site's atoms differ, the largest is given. An NQR line leaves out the hyperfine field of that order, which would split it.", "The remaining notes are on the crystal's structure and ground state.", "Few compounds of Pa have been made, so a missing competing phase is likelier than usual.", "r²SCAN leaves the 4f electron of trivalent Ce at the Fermi level, which can make an insulator a metal. A partly filled 4f shell has several states in r²SCAN, and a calculation can end in one that is up to 0.1 eV per atom above the lowest.", "A partly filled 5f shell has several states in r²SCAN, and a calculation can end in one that is up to 0.1 eV per atom above the lowest, with another gap and another ranking of the magnetic orders.", "r²SCAN puts the filled 5f levels of protactinium too high and the empty ones too low, which can close a gap, and then makes its magnetic order unreliable.", "r²SCAN+rVV10 can give a metal moments that are too large, or that the real one lacks, and can choose the wrong order."], "caution": "Some of these results are doubtful; see the notes after them.", "structure": {"cell": {"a": 7.265, "b": 12.576, "c": 7.997, "beta": 107.66}, "sites": [["Rb", "2a", 0, 0, 0], ["Rb", "4g", 0, 0.3309, 0], ["Ce", "4h", 0, 0.1674, 0.5], ["Pa", "2d", 0, 0.5, 0.5], ["S", "4i", 0.2433, 0, 0.6997], ["S", "8j", 0.2283, 0.3392, 0.7003]], "relaxed_in": "r²SCAN+rVV10", "starting_structure": "a calculated one from the Alexandria database"}, "values": {"sites": {"Rb1": {"Vzz_1e21_V_per_m2": -5.61, "asymmetry": 0.06, "Vzz_axis": "at 42° to its shortest bond (to S)", "isotope": "87Rb", "quadrupole_coupling_size_MHz": 18.1, "highest_NQR_line_MHz": 9.07}, "Rb2": {"Vzz_1e21_V_per_m2": -5.38, "asymmetry": 0.0, "Vzz_axis": "at 42° to its shortest bond (to S)", "isotope": "87Rb", "quadrupole_coupling_size_MHz": 17.4, "highest_NQR_line_MHz": 8.68}, "Ce": {"Vzz_1e21_V_per_m2": null}, "Pa": {"Vzz_1e21_V_per_m2": null}, "S1": {"Vzz_1e21_V_per_m2": 0.28, "asymmetry": 0.74, "isotope": "33S", "quadrupole_coupling_size_MHz": 0.476, "highest_NQR_line_MHz": 0.259}, "S2": {"Vzz_1e21_V_per_m2": 0.21, "asymmetry": 0.85, "isotope": "33S", "quadrupole_coupling_size_MHz": 0.357, "highest_NQR_line_MHz": 0.199}}}, "ground_state": {"method": "r²SCAN+rVV10", "program": "dft", "energy_above_hull_meV_per_atom": 28, "magnetic_order": "ferromagnetic", "kind_of_order_is_decided_in_this_method": false}, "notes_on_the_results": {"notes": ["In 10²¹ V/m², Vzz comes out as +4.6 (asymmetry 0.04) at Ce and +9.34 (asymmetry 0.00) at Pa. That isn't given as a value, since the f shell may be partly filled, and this calculation can't be relied on for which of its orbitals are filled.", "At S1 and S2, a coarser mesh of k-points may change the gradient by up to a quarter, or by 0.04 × 10²¹ V/m² where it is small.", "Where the asymmetry is near 1, Vzz's sign and axis say little.", "The remaining notes are on the crystal's structure and ground state.", "The ground state's moments on protactinium are the spins alone, without the orbital moments that spin–orbit coupling brings. The real moments on protactinium, and their order, may be quite different, or they may vanish.", "The magnetic order is undecided, since the states that were compared may fill their orbitals differently."]}, "run_times": {"this_property": ["r²SCAN+rVV10 single point with electric field gradients, 2 runs (12 atoms, spin-polarised): 13 min (256 k-points) and 19 min (525 k-points) on 16 vCPUs (Intel Xeon)."]}}